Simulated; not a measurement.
{"formula": "MnGa2I2Cl6", "space_group": "C2/m", "property": "magnetic ordering temperature, exchange couplings and magnons", "method": {"name": "r²SCAN+U+rVV10 (U = 1.7 eV on Mn) fit to collinear orders' energies, with a classical Monte Carlo", "program": "The DFT code and UppASD 6.0.2", "known_error": "On oxides and fluorides with a U it was mostly too low, and came within a quarter of the measured ordering temperature for 7 of 9 in our first test but only 1 of 11 in a second, where it gave 0.1 to 2 times the measured one, and it was far too high for a ferromagnetic iodide."}, "notes": ["These values belong to the calculated collinear order, which may well not be the real one, and another order would have others.", "The couplings are from the energies of collinear orders, with the relaxed crystal held. 10 runs were made, in cells of up to 22 atoms. The k-meshes have 16 to 18 points.", "The model leaves out anisotropy, which can hold a collinear order against a small gain.", "The Curie–Weiss temperature is much rougher than an ordering temperature, and can have the wrong sign where couplings compete.", "A coupling's neighbours are the number of such pairs that an atom of its first site has, on average.", "With the same couplings, quantum spins S would have mean-field and Curie–Weiss temperatures (S + 1)/S times as large as these classical ones.", "With a U the couplings and magnons may still be too strong. Classical spins order too low, which can hide that in the temperature.", "The values leave out spin–orbit coupling.", "The remaining notes are on the crystal's structure and ground state.", "In our tests on five chlorides and bromides, the gap in r²SCAN with a U was up to 1.5 eV too narrow.", "With spin–orbit coupling a gap in r²SCAN+U+rVV10 is usually too narrow, so it needn't be nearer the real one than the gap without.", "r²SCAN+U+rVV10 can choose the wrong magnetic order, or give one to a crystal that really has none."], "caution": "Some of these results are doubtful; see the notes after them.", "structure": {"cell": {"a": 12.499, "b": 8.796, "c": 5.969, "beta": 93.29}, "sites": [["Mn", "2a", 0, 0, 0], ["Ga", "4i", 0.19, 0, 0.6276], ["I", "4i", 0.3819, 0, 0.7497], ["Cl", "4i", 0.1735, 0, 0.256], ["Cl", "8j", 0.0938, 0.191, 0.7574]], "relaxed_in": "r²SCAN+U+rVV10 (U = 1.7 eV on Mn)", "starting_structure": "a calculated one from the Open Quantum Materials Database"}, "values": {"curie_temperature_K": null, "mean_field_temperature_K": null, "curie_weiss_temperature_K": -1.1, "model_keeps_the_order": false, "magnon_bandwidth_meV": null, "mean_spins_with_what_they_induce_μB": {"Mn": 5.0}, "chief_couplings": [{"pair": "Mn–Mn", "distance_Å": 5.97, "neighbours": 2, "J_meV": -0.11}, {"pair": "Mn–Mn", "distance_Å": 7.64, "neighbours": 4, "J_meV": -0.02}]}, "ground_state": {"method": "r²SCAN+U+rVV10", "program": "dft", "energy_above_hull_meV_per_atom": 5, "magnetic_order": "ferromagnetic", "kind_of_order_is_decided_in_this_method": false}, "notes_on_the_results": {"notes": ["They are fitted to E = −Σ J e·e over pairs of unit vectors, so a positive J favours parallel spins. There are 3 couplings, out to 8.8 Å, which take in those of longer bonds. Of the couplings, 1 is too small to tell from none, and taken as none. The fit misses the energies by 0.00 meV per spin, where those energies span 0.28 meV per spin. One of the orders lies 0.28 meV per spin below the calculated order.", "All of one atom's couplings add up to: Mn −0.28 meV.", "Cooled in UppASD, the model ends in another collinear order, 0.28 meV per spin below this order. In that state the Mn–Mn pairs at 5.97 Å that are parallel in this order have a mean cosine of −1.00, and the Mn–Mn pairs at 7.64 Å that are parallel in this order have a mean cosine of −1.00.", "In a classical Monte Carlo (UppASD) the cooled state orders at 0.59 K, against 1.1 K in mean field. Since that state isn't the collinear order that was calculated, neither of its temperatures is given as a value.", "The remaining notes are on the crystal's structure and ground state.", "The magnetic order is undecided, since the lowest states are too close to rank with confidence.", "The gap depends on the order: in r²SCAN+U+rVV10 and on the same k-points, another state, with opposed spins and no net moment, has a gap that is 0.09 eV wider."]}, "run_times": {"this_property": ["r²SCAN+U+rVV10 single point, 10 runs (22 atoms, spin-polarised): from 11 s to 26 s (both of those: 18 k-points) on 16 vCPUs (Intel Xeon), summing to 2.9 min.", "UppASD, classical Heisenberg Monte Carlo temperature scan with the model's ground state (1 spin and 3 couplings per cell, supercells of some thousands of spins): 42 s on 16 vCPUs (AMD EPYC).", "Together these used 58 vCPU-minutes."]}}